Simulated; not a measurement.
{"formula": "SrMgZnGe2", "space_group": "I-4m2", "property": "surface energy and work function", "of": {"face": "(1 0 1)", "terminations": ["half a plane of Sr, with Mg at 1.03 Å beneath it as cut", "half a plane of Sr, with Zn at 1.03 Å beneath it as cut"]}, "method": {"name": "r²SCAN on a slab", "program": "dft", "known_error": "In our r²SCAN tests, work functions were 0.2 eV too low on average and up to 0.7 (37 faces of 16 crystals), and five elements' mean surface energies within 21% of measurement; compounds' are untested."}, "notes": ["The surface stress is rough: in our test on one face of a metal, it went from 0.8 to 1.9 N/m with the mesh and the thickness.", "The cut leaves half of one plane on each side, and a face that ends in a whole plane can have very different values.", "The cut breaks 15.1 Sr–Ge (3.38 Å), 7.6 Mg–Zn (3.12 Å), 7.6 Sr–Mg (3.55 Å), 7.6 Sr–Zn (3.55 Å), 3.8 Mg–Ge (2.67 Å) and 3.8 Zn–Ge (2.67 Å) bonds per nm², for the two new faces together.", "The slab's two sides differ, so its energy and stress are their means, and any pair of numbers is in the order of the terminations.", "The slab is bare and stoichiometric. A learned potential (PET-OMat) chose its cut and starting positions, from which r²SCAN relaxed it, with its middle held. A reconstruction may have been missed, and no other thickness was tried."], "structure": {"cell": {"a": 4.418, "c": 11.109}, "sites": [["Sr", "2a", 0, 0, 0], ["Mg", "2c", 0, 0.5, 0.25], ["Zn", "2d", 0, 0.5, 0.75], ["Ge", "4e", 0, 0, 0.3846]], "relaxed_in": "r²SCAN", "starting_structure": "a calculated one from the Alexandria database", "slab": {"atoms": 40, "thickness_A": 16.4, "surface_cell": {"a": 6.37, "b": 8.84, "gamma": 69.7}}}, "values": {"mean_surface_energy_J_per_m2": 0.84, "work_function_eV": [2.22, 2.33], "mean_tensile_surface_stress_averaged_over_directions_N_per_m": 0.5, "outer_atoms_move_out_from_slab_middle_A": [{"Sr": -0.34}, {"Sr": -0.28}]}, "ground_state": {"method": "r²SCAN", "program": "dft", "energy_above_hull_meV_per_atom": 16, "magnetic_order": "none"}, "notes_on_the_results": {"notes": ["Another cut of this face gives 0.85 J/m², as the mean of its two sides."]}, "run_times": {"this_property": ["The learned potential PET-OMat, first guess at the structure, which DFT may not use (5 atoms): 9 s on 4 vCPUs (Intel Xeon).", "The learned potential PET-OMat, screening and relaxations of candidate slabs, 3 runs (at most 112 atoms): from 36 s (1 face) to 2.9 min (12 faces) on 16 vCPUs, summing to 4.1 min.", "r²SCAN relaxation in a fixed cell, 4 runs (cell with vacuum): from 32 s (20 atoms, 81 k-points, 6 steps) to 2.0 min (30 atoms, 45 k-points, 6 steps) on 16 vCPUs, summing to 4.8 min.", "r²SCAN single point, 6 runs: from 29 s (20 atoms, 169 k-points, cell with vacuum) to 84 s (30 atoms, 91 k-points, cell with vacuum) on 16 vCPUs, summing to 5.7 min.", "r²SCAN single point, 2 runs (5 atoms): 1.9 min (2,093 k-points) and 1.9 min (2,704 k-points) on 4 vCPUs (Intel Xeon).", "Together these used 4.1 vCPU-hours.", "These runs were for 4 cuts of its faces together."]}}